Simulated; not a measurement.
{"series": "Capture at the levels of B_Al–Ca_Al in wurtzite AlN", "what_changes": "the charge", "about": "These values are gathered from the members' own records, and the series may have further members that aren't given here. A pair of members is compared in the methods that have both. The methods disagree on it if two put it in opposite orders, each by more than any stated margin, and it's otherwise too close to tell if one is within that margin. Signs are counted likewise. A percentage is null where the mean size is within the margin. Agreement between methods doesn't show that they're right.", "quantities": [{"quantity": "the level above the valence band, in eV", "methods_and_checks": ["DFT, in supercells of 120 to 224 sites, with the screened hybrid HSE06, r²SCAN with 1/ε∞ of exact exchange (DD-r²SCAN), the middle-range hybrid HISS and plain r²SCAN. Each has its own band edges and its own curves, along the line between the two charges' minima. A small v is a vacancy. HSE06's levels passed their lab check, missing 55 measured ones, mostly in Si, Ge and GaN, by 0.13 eV on average (10% of the gap), while HISS's and r²SCAN's failed it. HSE06's differences within a host missed by 0.14 eV, nearly their own mean size, its only three in oxides were about 0.4 eV too shallow, and no gate oxide or silicon nitride was checked."], "members": [{"member": "(+1/0)", "note": "Its own record has further notes.", "HSE06": 0.49, "DD-r²SCAN": 1.02, "HISS": 0.91, "r²SCAN": 0.07}, {"member": "(0/-1)", "HSE06": 1.54, "DD-r²SCAN": 2.13, "HISS": 2.08, "r²SCAN": 1.02}], "agreement": {"margin": 0.03, "all methods": {"on_each_member's_sign": {"agree": 2, "disagree": 0}, "on_each_pair's_order": {"disagree": 0}}, "DD-r²SCAN against HSE06": {"on_each_member's_sign": {"agree": 2, "disagree": 0}, "on_each_pair's_order": {"disagree": 0}, "mean_difference": 0.56, "mean_absolute_difference_as_percent_of_the_mean_size": 55.2, "mean_absolute_difference_in_changes_between_members_as_percent_of_their_mean_size": 5.7}, "HISS against HSE06": {"on_each_member's_sign": {"agree": 2, "disagree": 0}, "on_each_pair's_order": {"disagree": 0}, "mean_difference": 0.48, "mean_absolute_difference_as_percent_of_the_mean_size": 47.3, "mean_absolute_difference_in_changes_between_members_as_percent_of_their_mean_size": 11.4}, "r²SCAN against HSE06": {"on_each_member's_sign": {"agree": 2, "disagree": 0}, "on_each_pair's_order": {"disagree": 0}, "mean_difference": -0.47, "mean_absolute_difference_as_percent_of_the_mean_size": 46.3, "mean_absolute_difference_in_changes_between_members_as_percent_of_their_mean_size": 9.5}}}, {"quantity": "the mean of the two charges' relaxation energies, in eV", "methods_and_checks": ["DFT, in supercells of 120 to 224 sites, with the screened hybrid HSE06, r²SCAN with 1/ε∞ of exact exchange (DD-r²SCAN), the middle-range hybrid HISS and plain r²SCAN. Each has its own band edges and its own curves, along the line between the two charges' minima. A small v is a vacancy. These missed their lab check: 20 in HSE06, mostly in GaN, were too large by 0.17 eV on average (53% of their mean), as an offset and not a factor, though changes within a host were good to 28%."], "members": [{"member": "(+1/0)", "note": "Its own record has further notes. r²SCAN's rests on an extended curve.", "HSE06": 0.75, "DD-r²SCAN": 0.86, "HISS": 0.92, "r²SCAN": 0.55}, {"member": "(0/-1)", "HSE06": 0.88, "DD-r²SCAN": 0.94, "HISS": 0.98, "r²SCAN": 0.73}], "agreement": {"margin": 0.03, "all methods": {"on_each_member's_sign": {"agree": 2, "disagree": 0}, "on_each_pair's_order": {"disagree": 0}}, "DD-r²SCAN against HSE06": {"on_each_member's_sign": {"agree": 2, "disagree": 0}, "on_each_pair's_order": {"disagree": 0}, "mean_difference": 0.085, "mean_absolute_difference_as_percent_of_the_mean_size": 10.4, "mean_absolute_difference_in_changes_between_members_as_percent_of_their_mean_size": 38.5}, "HISS against HSE06": {"on_each_member's_sign": {"agree": 2, "disagree": 0}, "on_each_pair's_order": {"disagree": 0}, "mean_difference": 0.135, "mean_absolute_difference_as_percent_of_the_mean_size": 16.6, "mean_absolute_difference_in_changes_between_members_as_percent_of_their_mean_size": 53.8}, "r²SCAN against HSE06": {"on_each_member's_sign": {"agree": 2, "disagree": 0}, "on_each_pair's_order": {"disagree": 0}, "mean_difference": -0.175, "mean_absolute_difference_as_percent_of_the_mean_size": 21.5, "mean_absolute_difference_in_changes_between_members_as_percent_of_their_mean_size": 38.5}}}, {"quantity": "the classical barrier to capturing a hole, in eV, where the level is in the gap and the curves give one under 2.5", "methods_and_checks": ["DFT, in supercells of 120 to 224 sites, with the screened hybrid HSE06, r²SCAN with 1/ε∞ of exact exchange (DD-r²SCAN), the middle-range hybrid HISS and plain r²SCAN. Each has its own band edges and its own curves, along the line between the two charges' minima. A small v is a vacancy. These missed their lab check: half of 16 in HSE06 were 0.12 to 2.3 eV where the measured activation energy is under 0.09, so a high one doesn't show that the real capture is slow."], "members": [{"member": "(+1/0)", "note": "Its own record has further notes. HSE06's and DD-r²SCAN's rest on an extended curve.", "HSE06": 0.02, "DD-r²SCAN": 0.01, "HISS": 0.0, "r²SCAN": 0.09}, {"member": "(0/-1)", "note": "HSE06's, DD-r²SCAN's and HISS's rest on an extended curve. In r²SCAN the carrier moves to other atoms on the way to the valence band, and the curves follow it."}]}]}